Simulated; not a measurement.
{"formula": "LiBO2", "space_group": "I-42d", "property": "doping limits", "method": {"name": "r²SCAN supercells of the charged native defects, at one k-point, corrected for their size, and set against HSE06's band edges", "program": "VASP 6.6.1, with our DFT code for the band edges and the permittivity, and pydefect 0.10.1 for the correction", "known_error": "Where two crystals' limits differed by 0.75 eV or more, the one with the lower value had reached the higher measured carrier density in 26 of 26 p-type pairs, mostly against three oxides, and 36 of 47 n-type ones, and in wide gaps the limits can be too hopeful by 0.7 eV or more."}, "notes": ["The limits are from vacancies of Li, B and O; interstitial Li, B and O; the antisites O on Li, O on B, Li on O, B on O and B on Li. Net charges are in brackets, with any spin. With its electrons paired, each is taken at its usual charges, or, if it has none, at growing charges of both signs, up to one that is too great for it, and beyond 4 only as far as its ions' full charges lead. Unpaired electrons are tried where one of those states has a level for them. A listed state needn't be the defect's stable one anywhere in the gap, and at a high charge may include carriers that the host traps beside it. The supercell has 128 atoms, and its images lie 10.6 Å apart. There, at one mean-value k-point, away from Γ, VASP relaxed 73 defect structures with PBEsol, and then, with r²SCAN, each defect's best at each charge that it held. A relaxation stops, often at its first step in the second functional, once it is predicted to gain under 4 meV more in the first or 8 meV in the second, and that gain is counted. One that runs out of steps may have up to 50 meV left. The size correction (after Kumagai and Oba) uses a static permittivity of 6.5 to 9.9 by axis.", "A limit is the Fermi level at which the first of these native defects costs nothing, and says nothing of whether a dopant dissolves or is shallow.", "The remaining notes are on the crystal's structure and ground state.", "The measured crystal that matches it was made under high pressure, and may be only metastable at normal pressure.", "The gap in r²SCAN is typically 20 to 30% too narrow, by our tests."], "caution": "Some of these results are doubtful; see the notes after them.", "values": {"host_band_gap_eV": 9.21, "p_type_limit_above_valence_band_eV": 1.29, "n_type_limit_below_conduction_band_eV": 3.71, "growth_for_these_limits": "the best for each doping", "are_only_lower_bounds": true}, "structure": {"cell": {"a": 4.177, "c": 6.535}, "sites": [["Li", "4a", 0, 0, 0], ["B", "4b", 0, 0, 0.5], ["O", "8d", 0.3412, 0.25, 0.125]], "relaxed_in": "r²SCAN", "starting_structure": "a measured one from the Crystallography Open Database"}, "ground_state": {"method": "r²SCAN", "program": "our DFT code", "energy_above_hull_meV_per_atom": 0, "magnetic_order": "none"}, "notes_on_the_results": {"notes": ["Aligned by the mean electrostatic potential, HSE06's valence-band top lies 0.90 eV below r²SCAN's, and its conduction-band bottom 0.20 eV above r²SCAN's, whose gap is 8.11 eV with the supercell's settings. The chemical potentials are bounded by the crystal's competing phases, calculated in our DFT code with r²SCAN at 0 K, and by O₂ at 1000 K and 1 bar, with free energies from CODATA and the NIST-JANAF tables. Any lower form of its own formula is ignored.", "p-type limit: 1.29 eV, counted from the valence-band top into the gap. With the Fermi level there, the O vacancy (2+) costs nothing. This is in the growth that favours p-type doping most, with chemical potentials, counted from the elements at 0 K, of −2.80 eV for Li, −5.25 eV for B and −1.10 eV for O, in equilibrium with O₂ gas at 1000 K and 1 bar and solid Li₃BO₃ from the Materials Project.", "In that growth, with the Fermi level at the valence-band top, the formation energies, in the order in which the donors would pin it, are −2.59 eV for the O vacancy (2+), −0.69 eV for interstitial Li (+), −1.99 eV for Li on O (3+), −1.49 eV for interstitial B (3+), −0.89 eV for B on Li (2+), −1.61 eV for B on O (5+), 1.23 eV for B on O (4+, spin 1/2), 1.58 eV for Li on O (2+, spin 1/2), 2.58 eV for B on O (3+), 2.94 eV for O on Li (3+), 2.73 eV for O on Li (2+, spin 1/2), 4.29 eV for O on B (3+), 1.78 eV for the O vacancy (+, spin 1/2), 4.20 eV for O on B (2+, spin 1/2), 4.42 eV for interstitial B (2+, spin 1/2), 6.47 eV for B on O (2+, spin 1/2), 3.40 eV for O on Li (+), 4.68 eV for B on Li (+, spin 1/2), 5.23 eV for Li on O (+), 6.15 eV for O on B (+) and 9.49 eV for B on O (+). Where a defect costs more at a greater charge, by these energies it never takes that charge with the Fermi level in the gap. Around the O vacancy (2+), its 2 nearest B (at first 1.48 Å away) move about 0.4 Å outwards.", "n-type limit: 3.71 eV, counted from the conduction-band bottom into the gap. With the Fermi level there, the Li vacancy (−) costs nothing. This is in the growth that favours n-type doping most, with chemical potentials, counted from the elements at 0 K, of −1.09 eV for Li, −0.13 eV for B and −4.52 eV for O, in equilibrium with solid Li₃BO₃ from the Materials Project and solid B₆O from the Materials Project.", "In that growth, with the Fermi level at the conduction-band bottom, the formation energies, in the order in which the acceptors would pin it, are −3.71 eV for the Li vacancy (−), −8.16 eV for the B vacancy (3−), −5.54 eV for O on Li (3−), −6.15 eV for O on B (5−), −2.40 eV for the B vacancy (2−, spin 1/2), −3.41 eV for O on B (4−, spin 1/2), −1.45 eV for B on O (3−), −0.93 eV for O on Li (2−, spin 1/2), −0.58 eV for interstitial O (2−), −0.64 eV for O on B (3−), −0.26 eV for B on O (2−, spin 1/2), 1.49 eV for Li on O (4−, spin 1/2), 4.03 eV for Li on O (3−), 1.74 eV for B on O (−, spin 1), 4.06 eV for Li on O (2−, spin 1/2), 4.07 eV for O on B (2−, spin 1/2), 3.87 eV for O on Li (−), 5.18 eV for interstitial O (−, spin 1/2), 5.36 eV for Li on O (−) and 9.53 eV for O on B (−). For a lower form of O on B (5−) and a lower form of Li on O (3−) there is only a rough estimate from PBEsol, by which each would pin the Fermi level later. Around the Li vacancy (−), its 4 nearest O (at first 1.95 Å away) move about 0.05 Å outwards.", "HSE06 often falls short in a gap this wide. DD-RSH-CAM, a hybrid whose exact exchange follows the crystal's screening in r²SCAN, puts the band edges 11.7 eV apart, by our DFT code and without spin–orbit coupling. In oxides that is often 0.5 eV or more too wide. With its edges in place of HSE06's, the same defects would give a p-type limit of 2.96 eV and an n-type limit of 4.52 eV. That can't be trusted across so large a difference, but the limits from HSE06 are probably too hopeful."]}, "run_times": {"this_property": ["Our DFT code, r²SCAN single point (8 atoms, 144 k-points): 5 s on 4 vCPUs (AMD EPYC).", "Our DFT code, HSE06 single point with band energies (8 atoms, 5×5×5 k-mesh, bands at 3 k-points): 12 s on 16 vCPUs (AMD EPYC).", "Our DFT code, r²SCAN single point with band energies (8 atoms, 7×7×7 k-mesh, bands at 4 k-points): 5 s on 4 vCPUs (AMD EPYC).", "Our DFT code, r²SCAN DFPT Γ-point phonons, permittivity and Born charges with their ground state (8 atoms, 144 k-points, further k-points of its own for the field's response): 16 s on 4 vCPUs (AMD EPYC).", "pydefect, finite-size charge corrections, 115 runs: 2 to 3 s each on 4 vCPUs, summing to 4.8 min.", "Our DFT code, r²SCAN DFPT permittivity and Born charges with their ground state (8 atoms, 144 k-points, further k-points of its own for the field's response): 8 s on 4 vCPUs (AMD EPYC).", "Our DFT code, RPA@r²SCAN dielectric matrix at one q-point with its ground state (8 atoms, 2×2×2 k-mesh, 512 empty bands, 150 eV screening cutoff): 4 s on 4 vCPUs (Intel Xeon).", "Our DFT code, DD-RSH-CAM single point (8 atoms, 5×5×5 k-mesh): 8 s on 16 vCPUs (Intel Xeon).", "Our DFT code, DD-RSH-CAM's screened stand-in single point with band energies (8 atoms, 5×5×5 k-mesh, bands at 3 k-points): 24 s on 16 vCPUs (Intel Xeon).", "Its runs, timed or not, include those on the perfect crystal, and any on an element, but not those behind its hull of competing phases."]}}